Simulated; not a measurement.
{"material": "YAl₀.₅Lu₀.₅O₃/KNbO₃ on KNbO₃(001)", "family": "junctions of perovskite oxides", "design": {"substrate": "KNbO3", "face": "001", "first": "YAl0.5Lu0.5O3", "second": "KNbO3"}, "junction": "YAl₀.₅Lu₀.₅O₃/KNbO₃ on KNbO₃(001)", "structure": "perovskite", "substrate": "KNbO₃", "face": "(001)", "method": {"program": "dft", "version": "0.2.0 for most permittivities and relaxations of superlattices", "settings": "PAW at 520 eV. Each layer is relaxed in r²SCAN as a strained bulk crystal. Its band edges are those of a dielectric-dependent hybrid, which is PBE0 with its share of exact exchange set once to the inverse of the layer's electronic permittivity in r²SCAN. r²SCAN adds the shifts from a finer k-mesh and from spin–orbit coupling. The potentials at the atoms of an r²SCAN superlattice line up the two layers, whose middles are held while the interfaces relax, and the barriers are the mean of its two interfaces'."}, "check_against_measurements": {"summary": "The barrier for holes was compared with five measured junctions (Schafranek et al., 2011; Treske et al., 2015; Baniecki et al., 2017; Kim et al., 2019; Hoffmann et al., 2026), which are too few for a verdict. Two of the five are photoemission values that their authors think 0.3 and 0.4 eV too small, and two more junctions were left out since laboratories disagree. Its mean error was 0.58 eV in a value, more than the measured values' mean size of 0.34 eV, and 0.43 eV in a change between two junctions, which beats predicting no change (0.73 eV) only through one of the five. Two barriers calculated as 1.1 eV were measured as 0.16 and 0.30 eV, and one calculated as −0.54 eV as 0.15 eV. HSE06, which hadn't been chosen beforehand, did better on the same five, with 0.37 eV in a value and 0.16 eV in a change. The barrier for electrons did worse than predicting no change, with a mean error of 1.2 eV on six junctions, whose values were derived from valence offsets and gaps, or from tunnelling fits that their authors call underestimates (Kim et al., 2017 and 2019; Cho et al., 2021). Alloys and the gaps are unchecked.", "properties": {"barrier for holes": {"bar": "missed, with too few cases, an error in a change of 0.43 eV, against a bar of 0.35 and 0.73 for predicting no change, and an error in a value of 0.58 eV, against a bar of 0.17", "least_change_taken_as_resolved": "0.75 eV"}}, "failed": {"barrier for electrons": "an error in a change of 0.83 eV, against a bar of 0.13 and 0.27 for predicting no change"}}, "warnings": "An alloy is one small ordered cell, the interfaces are undoped, and the atoms don't vibrate. Whether a layer could be grown, or would relax its strain, separate or take another structure, is untested. Each bulk layer keeps a centre of inversion, so a ferroelectric is calculated unpolarised. The superlattice's free planes can polarise. In five junctions with a titanate, barring their moves in the plane changed the r²SCAN line-up by up to 0.05 eV. Relaxed in the DFT code's r²SCAN, eleven alloys' lattice constants lay from 0.1% below to 0.8% above the interpolated ones, so an alloy's strains can be out by that much. Two B cations in equal amounts are in rock-salt order, whose gap may be far from a random alloy's. The layers share an AO plane at one interface and a BO₂ plane at the other, and the barriers are the mean of the two. Those planes leave no charge even where the cations' valences differ, so any electron gas is left out.", "definitions": "The barrier for electrons is the second layer's conduction edge less the first's, and that for holes is the first's valence edge less the second's. Of the four methods, the last is the result, and the only one that the check against measurements speaks of. The substrate only sets the lattice in the plane. Strain is positive under tension, against a lattice that in an alloy is interpolated linearly between calculated ones.", "barriers_from_the_first_layer_into_the_second_eV": {"r²SCAN": {"electrons": -3.347, "holes": 0.385}, "HSE06": {"electrons": -3.511, "holes": 0.217}, "dielectric-dependent hybrid": {"electrons": -3.71, "holes": -0.21}, "that hybrid with spin–orbit coupling": {"electrons": -3.747, "holes": -0.128}}, "calculated_alignment": "straddling (type I)", "layers": [{"material": "YAl₀.₅Lu₀.₅O₃", "is_an_ordered_model_of_an_alloy": true, "strains_along_the_cell_vectors_in_the_plane_percent": [2.82, 2.82], "principal_strains_in_the_plane_percent": [2.82, 2.82], "strain_along_the_growth_percent": -1.95, "mean_bonds_A": {"Al–O": 1.958, "Lu–O": 2.204}, "warning": "The spin–orbit shift of a valence edge with Lu 4f in it is r²SCAN's, and is too large. In LaLuO₃ the DFT code gives 0.21 eV in r²SCAN, and 0.04 eV in the hybrid itself.", "mean_B_O_B_angles_degrees": {"in the plane": 144.0, "across the plane": 138.1}, "electronic_permittivity_r2scan": 4.05, "share_of_exact_exchange": 0.247, "orbitals_of_the_edges_r2scan": {"valence": {"O 2p": 0.853, "Lu 4f": 0.129, "Y 4d": 0.012}, "conduction": {"O 2s": 0.021, "O 2p": 0.061, "Al 3p": 0.016, "Lu 5d": 0.281, "Y 4d": 0.621}}, "gap_eV": {"r²SCAN": 4.909, "HSE06": 6.122, "dielectric-dependent hybrid": 6.854, "that hybrid with spin–orbit coupling": 6.765}, "structure_before_relaxing_A": {"symbols": ["O", "O", "O", "O", "O", "O", "O", "O", "O", "O", "O", "O", "Al", "Lu", "Lu", "Al", "Y", "Y", "Y", "Y"], "cell": [[5.652, 0.0, 0.0], [0.0, 5.652, 0.0], [0.0, 0.0, 7.645373]], "positions": [[1.2717, 1.5543, -0.191133], [4.0977, 1.2717, 0.191133], [1.5543, 4.3803, -0.191133], [4.3803, 4.0977, 0.191133], [0.282602, 0.0, 1.911343], [2.543398, 2.826, 1.911343], [1.2717, 1.5543, 4.013819], [4.0977, 1.2717, 3.631554], [1.5543, 4.3803, 4.013819], [4.3803, 4.0977, 3.631554], [-0.282602, 0.0, 5.73403], [3.108602, 2.826, 5.73403], [0.0, 0.0, 0.0], [2.826, 2.826, 0.0], [0.0, 0.0, 3.822687], [2.826, 2.826, 3.822687], [2.826, 0.0, 1.911343], [0.0, 2.826, 1.911343], [2.826, 0.0, 5.73403], [0.0, 2.826, 5.73403]]}, "structure_after_relaxing_A": {"symbols": ["O", "O", "O", "O", "O", "O", "O", "O", "O", "O", "O", "O", "Al", "Lu", "Lu", "Al", "Y", "Y", "Y", "Y"], "cell": [[5.652, 0.0, 0.0], [0.0, 5.652, 0.0], [-0.046044, 0.0, 7.622022]], "positions": [[0.936923, 1.676364, 7.165961], [4.020133, 1.010062, 0.445476], [1.585822, 4.641938, 7.176546], [4.669033, 3.975636, 0.456061], [0.658751, 0.279417, 1.766962], [2.144227, 3.105417, 2.044049], [1.171111, 1.815938, 4.256487], [3.785945, 1.149636, 3.35495], [1.820011, 4.502364, 4.267072], [4.434844, 3.836062, 3.365535], [4.947204, -0.279417, 5.85506], [3.461729, 2.546583, 5.577973], [0.0, -0.0, 0.0], [2.826, 2.826, 0.0], [-0.023022, -0.0, 3.811011], [2.802978, 2.826, 3.811011], [2.857278, -0.315584, 1.925534], [-0.054301, 2.510416, 1.885477], [2.748677, 0.315584, 5.696488], [0.008256, 3.141584, 5.736545]]}}, {"material": "KNbO₃", "is_an_ordered_model_of_an_alloy": false, "strains_along_the_cell_vectors_in_the_plane_percent": [0.0, 0.0], "principal_strains_in_the_plane_percent": [0.0, 0.0], "strain_along_the_growth_percent": 0.0, "mean_bonds_A": {"Nb–O": 1.998}, "mean_B_O_B_angles_degrees": {"in the plane": 180.0, "across the plane": 180.0}, "electronic_permittivity_r2scan": 5.73, "share_of_exact_exchange": 0.174, "orbitals_of_the_edges_r2scan": {"valence": {"O 2p": 1.0}, "conduction": {"Nb 4d": 1.0}}, "gap_eV": {"r²SCAN": 1.947, "HSE06": 2.828, "dielectric-dependent hybrid": 2.934, "that hybrid with spin–orbit coupling": 2.889}, "structure_before_relaxing_A": {"symbols": ["O", "O", "O", "O", "O", "O", "O", "O", "O", "O", "O", "O", "Nb", "Nb", "Nb", "Nb", "K", "K", "K", "K"], "cell": [[5.652, 0.0, 0.0], [0.0, 5.652, 0.0], [0.0, 0.0, 7.992]], "positions": [[1.2717, 1.5543, -0.199828], [4.0977, 1.2717, 0.199828], [1.5543, 4.3803, -0.199828], [4.3803, 4.0977, 0.199828], [0.28256, 0.0, 1.998], [2.54344, 2.826, 1.998], [1.2717, 1.5543, 4.195828], [4.0977, 1.2717, 3.796172], [1.5543, 4.3803, 4.195828], [4.3803, 4.0977, 3.796172], [-0.28256, 0.0, 5.994], [3.10856, 2.826, 5.994], [0.0, 0.0, 0.0], [2.826, 2.826, 0.0], [0.0, 0.0, 3.996], [2.826, 2.826, 3.996], [2.826, 0.0, 1.998], [0.0, 2.826, 1.998], [2.826, 0.0, 5.994], [0.0, 2.826, 5.994]]}, "structure_after_relaxing_A": {"symbols": ["O", "O", "O", "O", "O", "O", "O", "O", "O", "O", "O", "O", "Nb", "Nb", "Nb", "Nb", "K", "K", "K", "K"], "cell": [[5.652, 0.0, 0.0], [0.0, 5.652, 0.0], [0.0, 0.0, 7.992261]], "positions": [[1.413109, 1.412932, 7.992041], [4.239109, 1.413068, 0.00022], [1.412891, 4.238932, 7.992041], [4.238891, 4.239068, 0.00022], [-0.000508, -0.000347, 1.998065], [2.826508, 2.825653, 1.998065], [1.413109, 1.412932, 3.99635], [4.239109, 1.413068, 3.99591], [1.412891, 4.238932, 3.99635], [4.238891, 4.239068, 3.99591], [5.652508, 0.000347, 5.994196], [2.825492, 2.826347, 5.994196], [0.0, -0.0, 0.0], [2.826, 2.826, 0.0], [0.0, -0.0, 3.99613], [2.826, 2.826, 3.99613], [2.825328, -0.000307, 1.998065], [0.000672, 2.825693, 1.998065], [2.826672, 0.000307, 5.994196], [-0.000672, 2.826307, 5.994196]]}}], "superlattice": {"thicknesses_A": {"KNbO₃": 22.0, "YAl₀.₅Lu₀.₅O₃": 24.8}, "atoms_held": [1, 3, 6, 8, 11, 14, 17, 20, 23, 26, 29, 31, 34, 36, 39, 42, 45, 48, 51, 53, 56, 59, 63, 66, 70, 73, 76, 79, 82, 85, 89, 92, 95, 98, 102, 105, 108, 111, 115, 118], "structure_before_relaxing_A": {"symbols": ["O", "O", "O", "O", "O", "O", "O", "O", "O", "O", "O", "O", "O", "O", "O", "O", "O", "O", "O", "O", "O", "O", "O", "O", "O", "O", "O", "O", "O", "O", "O", "O", "O", "Nb", "Nb", "Nb", "Nb", "Nb", "Nb", "Nb", "Nb", "Nb", "Nb", "Nb", "K", "K", "K", "K", "K", "K", "K", "K", "K", "K", "K", "O", "O", "O", "O", "O", "O", "O", "O", "O", "O", "O", "O", "O", "O", "O", "O", "O", "O", "O", "O", "O", "O", "O", "O", "O", "O", "O", "O", "O", "O", "O", "O", "O", "O", "O", "O", "O", "O", "O", "Al", "Al", "Al", "Lu", "Lu", "Lu", "Lu", "Lu", "Lu", "Lu", "Al", "Al", "Al", "Y", "Y", "Y", "Y", "Y", "Y", "Y", "Y", "Y", "Y", "Y", "Y", "Y"], "cell": [[5.652, 0.0, 0.0], [0.0, 5.652, 0.0], [-0.149643, 0.0, 46.750289]], "positions": [[1.263466, 1.412932, 46.750069], [1.413109, 1.412932, 7.992041], [1.413109, 1.412932, 15.984302], [4.239109, 1.413068, 7.992481], [4.239109, 1.413068, 15.984742], [1.263248, 4.238932, 46.750069], [1.412891, 4.238932, 7.992041], [1.412891, 4.238932, 15.984302], [4.238891, 4.239068, 7.992481], [4.238891, 4.239068, 15.984742], [-0.000508, 5.651653, 1.998065], [-0.000508, 5.651653, 9.990326], [-0.000508, 5.651653, 17.982587], [2.826508, 2.825653, 1.998065], [2.826508, 2.825653, 9.990326], [2.826508, 2.825653, 17.982587], [1.413109, 1.412932, 3.99635], [1.413109, 1.412932, 11.988611], [1.413109, 1.412932, 19.980872], [4.239109, 1.413068, 3.99591], [4.239109, 1.413068, 11.988171], [4.239109, 1.413068, 19.980432], [1.412891, 4.238932, 3.99635], [1.412891, 4.238932, 11.988611], [1.412891, 4.238932, 19.980872], [4.238891, 4.239068, 3.99591], [4.238891, 4.239068, 11.988171], [4.238891, 4.239068, 19.980432], [0.000508, 0.000347, 5.994196], [0.000508, 0.000347, 13.986457], [2.825492, 2.826347, 5.994196], [2.825492, 2.826347, 13.986457], [2.825492, 2.826347, 21.978718], [-0.0, -0.0, 0.0], [-0.0, -0.0, 7.992261], [-0.0, -0.0, 15.984522], [2.826, 2.826, 7.992261], [2.826, 2.826, 15.984522], [-0.0, -0.0, 3.99613], [-0.0, -0.0, 11.988391], [-0.0, -0.0, 19.980652], [2.826, 2.826, 3.99613], [2.826, 2.826, 11.988391], [2.826, 2.826, 19.980652], [2.825328, 5.651693, 1.998065], [2.825328, 5.651693, 9.990326], [2.825328, 5.651693, 17.982587], [0.000672, 2.825693, 1.998065], [0.000672, 2.825693, 9.990326], [0.000672, 2.825693, 17.982587], [2.826672, 0.000307, 5.994196], [2.826672, 0.000307, 13.986457], [-0.000672, 2.826307, 5.994196], [-0.000672, 2.826307, 13.986457], [-0.000672, 2.826307, 21.978718], [0.971456, 1.676364, 23.428162], [0.925412, 1.676364, 31.050184], [0.879368, 1.676364, 38.672206], [4.008622, 1.010062, 24.329699], [3.962578, 1.010062, 31.951721], [3.916534, 1.010062, 39.573743], [4.020133, 1.010062, 0.445476], [1.620355, 4.641938, 23.438747], [1.574311, 4.641938, 31.060769], [1.528267, 4.641938, 38.682791], [4.657522, 3.975636, 24.340284], [4.611478, 3.975636, 31.962306], [4.565434, 3.975636, 39.584328], [4.669033, 3.975636, 0.456061], [0.64724, 0.279417, 25.651185], [0.601196, 0.279417, 33.273207], [0.555152, 0.279417, 40.895229], [2.132716, 3.105417, 25.928272], [2.086672, 3.105417, 33.550294], [2.040628, 3.105417, 41.172316], [1.1596, 1.815938, 28.14071], [1.113556, 1.815938, 35.762732], [1.067512, 1.815938, 43.384754], [3.774434, 1.149636, 27.239173], [3.72839, 1.149636, 34.861195], [3.682346, 1.149636, 42.483217], [1.8085, 4.502364, 28.151295], [1.762456, 4.502364, 35.773317], [1.716412, 4.502364, 43.395339], [4.423333, 3.836062, 27.249758], [4.377289, 3.836062, 34.87178], [4.331245, 3.836062, 42.493802], [4.981737, 5.372583, 22.117261], [4.935693, 5.372583, 29.739283], [4.889649, 5.372583, 37.361305], [4.843605, 5.372583, 44.983327], [3.450218, 2.546583, 29.462196], [3.404174, 2.546583, 37.084218], [3.35813, 2.546583, 44.70624], [-0.011511, -0.0, 23.884223], [-0.057555, -0.0, 31.506245], [-0.103599, -0.0, 39.128267], [2.814489, 2.826, 23.884223], [2.768445, 2.826, 31.506245], [2.722401, 2.826, 39.128267], [2.826, 2.826, 0.0], [-0.034533, -0.0, 27.695234], [-0.080577, -0.0, 35.317256], [-0.126621, -0.0, 42.939278], [2.791467, 2.826, 27.695234], [2.745423, 2.826, 35.317256], [2.699379, 2.826, 42.939278], [2.845767, 5.336416, 25.809757], [2.799723, 5.336416, 33.431779], [2.753679, 5.336416, 41.053801], [-0.065812, 2.510416, 25.7697], [5.540144, 2.510416, 33.391722], [5.4941, 2.510416, 41.013744], [2.78321, 0.315584, 21.958689], [2.737166, 0.315584, 29.580711], [2.691122, 0.315584, 37.202733], [2.645078, 0.315584, 44.824755], [-0.003255, 3.141584, 29.620768], [-0.049299, 3.141584, 37.24279], [-0.095343, 3.141584, 44.864812]]}, "structure_after_relaxing_A": {"symbols": ["O", "O", "O", "O", "O", "O", "O", "O", "O", "O", "O", "O", "O", "O", "O", "O", "O", "O", "O", "O", "O", "O", "O", "O", "O", "O", "O", "O", "O", "O", "O", "O", "O", "Nb", "Nb", "Nb", "Nb", "Nb", "Nb", "Nb", "Nb", "Nb", "Nb", "Nb", "K", "K", "K", "K", "K", "K", "K", "K", "K", "K", "K", "O", "O", "O", "O", "O", "O", "O", "O", "O", "O", "O", "O", "O", "O", "O", "O", "O", "O", "O", "O", "O", "O", "O", "O", "O", "O", "O", "O", "O", "O", "O", "O", "O", "O", "O", "O", "O", "O", "O", "Al", "Al", "Al", "Lu", "Lu", "Lu", "Lu", "Lu", "Lu", "Lu", "Al", "Al", "Al", "Y", "Y", "Y", "Y", "Y", "Y", "Y", "Y", "Y", "Y", "Y", "Y", "Y"], "cell": [[5.652, 0.0, 0.0], [0.0, 5.652, 0.0], [-0.149643, 0.0, 46.750289]], "positions": [[0.910666, 1.559822, 46.217109], [1.413109, 1.412932, 7.992041], [1.408858, 1.373919, 15.953102], [4.239109, 1.413068, 7.992481], [4.231848, 1.377734, 16.019421], [1.419556, 4.564214, 46.172667], [1.412891, 4.238932, 7.992041], [1.401678, 4.192054, 15.948104], [4.238891, 4.239068, 7.992481], [4.218449, 4.195135, 16.015059], [0.11838, 5.672913, 1.968222], [-0.000508, 5.651653, 9.990326], [0.089112, 5.608215, 17.971762], [2.71524, 2.867873, 2.133451], [2.826508, 2.825653, 9.990326], [2.686256, 2.796012, 17.986582], [1.409043, 1.406042, 4.081554], [1.413109, 1.412932, 11.988611], [1.394253, 1.362596, 20.190719], [4.241951, 1.414904, 4.006263], [4.239109, 1.413068, 11.988171], [4.183245, 1.32712, 19.77838], [1.393351, 4.255979, 4.078115], [1.412891, 4.238932, 11.988611], [1.557257, 4.357907, 20.248785], [4.250571, 4.263758, 4.002807], [4.238891, 4.239068, 11.988171], [4.310649, 4.15209, 19.826023], [-0.021571, 0.004578, 6.008365], [0.000508, 0.000347, 13.986457], [2.839236, 2.847954, 6.033691], [2.825492, 2.826347, 13.986457], [3.128823, 2.574618, 21.785851], [-0.108979, -0.013651, 0.036914], [0.0, 0.0, 7.992261], [-0.001645, 0.11058, 16.011104], [2.826, 2.826, 7.992261], [2.806373, 2.93479, 15.956302], [0.004593, -0.133816, 4.059062], [0.0, 0.0, 11.988391], [-0.082971, 0.125983, 20.040015], [2.816714, 2.680288, 4.011819], [2.826, 2.826, 11.988391], [2.839166, 2.983418, 19.93733], [2.806321, 5.586451, 2.121527], [2.825328, 5.651693, 9.990326], [2.793787, 5.702202, 17.940505], [0.001314, 2.736717, 2.136213], [0.000672, 2.825693, 9.990326], [-0.011561, 2.859173, 17.939153], [2.827569, -0.034929, 6.034424], [2.826672, 0.000307, 13.986457], [-0.005543, 2.791411, 6.034214], [-0.000672, 2.826307, 13.986457], [0.013327, 2.987524, 21.979212], [1.269049, 1.466818, 23.491179], [0.925412, 1.676364, 31.050184], [0.880284, 1.677448, 38.649789], [4.162489, 1.082544, 24.231814], [3.962578, 1.010062, 31.951721], [3.914115, 1.0101, 39.54511], [3.918775, 0.969756, 0.051662], [1.735872, 4.654445, 23.514724], [1.574311, 4.641938, 31.060769], [1.53013, 4.639512, 38.665781], [4.661904, 4.104686, 24.374371], [4.611478, 3.975636, 31.962306], [4.562202, 3.974193, 39.554054], [4.729883, 3.87269, 0.094311], [0.689872, 0.290116, 25.701613], [0.601196, 0.279417, 33.273207], [0.560729, 0.282873, 40.826164], [2.155658, 3.13812, 25.937974], [2.086672, 3.105417, 33.550294], [2.025063, 3.100767, 41.127726], [1.192669, 1.831399, 28.151238], [1.113556, 1.815938, 35.762732], [1.04492, 1.801572, 43.320486], [3.824764, 1.191588, 27.186356], [3.72839, 1.149636, 34.861195], [3.662717, 1.144447, 42.436126], [1.831511, 4.508217, 28.176898], [1.762456, 4.502364, 35.773317], [1.70811, 4.513083, 43.297926], [4.456938, 3.850408, 27.266557], [4.377289, 3.836062, 34.87178], [4.331401, 3.811627, 42.432259], [5.159854, 5.626841, 21.922438], [4.938478, 5.378422, 29.745317], [4.889649, 5.372583, 37.361305], [4.815643, 5.364031, 44.802368], [3.472411, 2.541551, 29.464945], [3.404174, 2.546583, 37.084218], [3.296944, 2.582642, 44.636833], [0.113938, 0.002217, 23.92477], [-0.057555, 0.0, 31.506245], [-0.106327, -7.3e-05, 39.093627], [2.850601, 2.848498, 23.920968], [2.768445, 2.826, 31.506245], [2.720584, 2.824775, 39.102909], [2.826032, 2.894618, -0.010251], [-0.001073, 0.021123, 27.70617], [-0.080577, 0.0, 35.317256], [-0.130108, -0.021948, 42.826315], [2.816329, 2.851223, 27.701316], [2.745423, 2.826, 35.317256], [2.675786, 2.842746, 42.880268], [2.908379, 5.378647, 25.757207], [2.799723, 5.336416, 33.431779], [2.739757, 5.331606, 41.004962], [-0.044472, 2.547949, 25.777785], [5.540144, 2.510416, 33.391722], [5.488869, 2.501241, 40.960273], [2.720247, 0.332593, 22.089998], [2.747101, 0.31864, 29.593433], [2.691122, 0.315584, 37.202733], [2.61511, 0.373024, 44.724345], [0.009819, 3.153407, 29.614719], [-0.049299, 3.141584, 37.24279], [-0.153157, 3.113826, 44.770033]]}}, "run_times": ["r²SCAN relaxation of a strained layer in the DFT code, 4 runs (20 atoms): 16 to 70 s each on 16 vCPUs (AMD EPYC, Intel Xeon).", "r²SCAN bands and permittivity of a strained layer in the DFT code, 2 runs (20 atoms): 78 to 139 s each on 16 vCPUs (Intel Xeon).", "r²SCAN, HSE06, dielectric-dependent hybrid and spin–orbit levels of a strained layer in the DFT code, 2 runs (20 atoms): 92 to 276 s each on 16 vCPUs (AMD EPYC, Intel Xeon).", "r²SCAN relaxation of the superlattice (120 atoms): 446 s on 16 vCPUs (Intel Xeon)."]}